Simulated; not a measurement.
{"material": "amorphous Sb₃₆Te₄₂Se₂₂", "nominal_atomic_percent": {"Sb": 36.0, "Se": 22.0, "Te": 42.0}, "how_its_cells_were_made": "A learned potential (a NEP) cooled 6 melts of about 100 atoms (starting temperature 1200 K) at 0.7 to 6.3 K/ps, under 0.3 GPa, and another, PET-MAD, annealed them. VASP, in r²SCAN+rVV10 without spin, then relaxed each glass's atoms and volume at 0 K. The melts were cooled under a load, which was chosen to bring six trial glasses near their measured densities. So fast a quench leaves more disorder than a real glass has, and the composition may really crystallise or unmix.", "remarks": ["Some of these results are doubtful; see the notes after them."], "cell": "Number 3 of 5. One cell's values scatter about the glass's.", "atoms_in_the_cell": {"Sb": 36, "Se": 22, "Te": 42}, "structure": {"method": "A learned potential's quench, last relaxed in r²SCAN+rVV10 by our DFT code.", "cubic_cell_side_angstrom": 14.959, "positions_angstrom": {"Sb": [[6.61, 13.74, 14.74], [14.79, 0.96, 9.74], [1.36, 9.38, 11.84], [6.64, 8.09, 11.04], [5.34, 9.09, 6.94], [9.02, 7.99, 6.93], [10.32, 14.93, 10.7], [4.13, 11.9, 11.52], [3.63, 6.89, 13.61], [3.93, 5.34, 9.21], [12.61, 9.02, 5.67], [1.96, 8.86, 4.16], [13.15, 12.76, 13.35], [5.35, 12.79, 5.23], [9.39, 11.89, 5.74], [6.02, 1.2, 3.9], [12.91, 12.84, 3.74], [12.25, 4.06, 10.75], [5.44, 4.18, 1.01], [8.63, 3.67, 9.12], [13.71, 1.51, 1.91], [9.72, 6.45, 13.19], [2.24, 1.51, 1.69], [10.4, 0.84, 4.02], [0.46, 11.93, 8.71], [4.58, 10.91, 2.0], [11.06, 4.75, 6.32], [1.25, 3.97, 12.55], [13.37, 5.23, 14.95], [4.16, 1.21, 10.77], [7.18, 9.16, 14.82], [0.6, 10.58, 0.52], [9.97, 10.69, 12.26], [7.15, 13.11, 9.48], [13.98, 1.47, 6.06], [0.05, 5.21, 4.33]], "Se": [[1.62, 0.93, 11.63], [4.42, 8.67, 3.31], [7.29, 10.76, 12.71], [1.06, 6.62, 13.29], [9.84, 12.74, 9.44], [10.52, 6.95, 4.98], [9.29, 7.85, 11.04], [11.01, 9.71, 7.58], [3.99, 0.01, 5.33], [3.5, 5.93, 1.02], [13.27, 11.73, 0.93], [10.22, 5.76, 8.62], [1.55, 12.04, 11.65], [0.46, 0.32, 0.17], [6.47, 6.05, 9.27], [12.32, 2.82, 4.16], [11.5, 14.47, 2.08], [0.57, 3.62, 1.92], [10.55, 13.1, 13.35], [6.87, 6.79, 13.79], [7.29, 13.68, 6.91], [2.39, 6.29, 4.67]], "Te": [[3.48, 8.77, 9.98], [8.23, 13.46, 3.63], [11.61, 14.02, 6.04], [4.29, 2.66, 8.3], [10.77, 10.45, 3.45], [4.06, 4.34, 11.89], [7.42, 9.67, 5.01], [8.25, 2.01, 1.77], [13.17, 10.03, 12.59], [9.08, 11.67, 1.56], [13.21, 2.14, 12.7], [7.26, 9.98, 8.86], [0.27, 8.18, 1.97], [4.38, 3.45, 3.54], [14.41, 9.15, 9.74], [14.48, 11.19, 6.06], [10.19, 9.23, 14.71], [7.47, 6.46, 2.5], [11.55, 3.03, 14.76], [7.55, 0.72, 10.75], [8.42, 3.63, 5.67], [9.63, 4.87, 1.97], [7.0, 5.92, 5.32], [4.92, 14.43, 1.96], [1.38, 7.92, 7.94], [13.35, 13.35, 10.03], [13.9, 6.77, 6.85], [4.11, 13.76, 9.29], [3.54, 11.21, 6.73], [11.96, 6.63, 1.95], [12.54, 6.44, 12.34], [1.1, 3.39, 6.15], [3.98, 9.78, 14.38], [2.02, 11.94, 2.59], [4.08, 13.92, 13.48], [7.82, 1.25, 14.07], [0.24, 4.37, 9.95], [3.87, 2.28, 14.49], [9.34, 3.8, 11.89], [1.21, 14.78, 7.54], [0.19, 14.95, 3.97], [10.82, 1.88, 8.44]]}}, "density": {"method": "The volume that VASP's r²SCAN+rVV10 gave after the learned potential's quench.", "known_error": "It was about 4% under the measured density in 32 chalcogenide glasses and films.", "g_per_cm3": 5.7}, "thermal_conductivity": {"method": "Calculated by the harmonic theory of Allen and Feldman, in r²SCAN+rVV10 without spin, by our plane-wave PAW DFT code. That relaxed the cell's atoms again at its volume, to 0.003 eV/Å, and found its force constants by perturbation theory, at 300 eV and Γ. They were interpolated to 4×4×4 wavevectors, with the long-ranged forces of the Born charges. A mode's diffusivity sums its couplings to the others by the heat flux, and we gave that sum's delta function a Gaussian's standard deviation of 0.28 meV, which is four spacings of the lower half of the modes. The modes have Bose–Einstein statistics, and the structure is frozen at every temperature. Anharmonicity, the long free paths of sound waves, any electrons' heat and a film's interfaces are left out.", "known_error": "It usually reads low, and it failed its check on changes. For about 35 chalcogenide glasses and films at room temperature, it gave a median of about 0.75 of the measured value, and 0.6 to 1.15 for eight in ten. Most bulk selenides read about 0.7, as did Ge₂Sb₂Te₅, the best-measured film, while one laboratory's films and two Te-rich glasses mostly read high. It followed the changes among bulk Ge–Ga–Se glasses, but among like tellurides it did worse than assuming none. Other temperatures are unchecked, and many such glasses soften or crystallise below 600 K.", "cautions": ["Some of these results are doubtful; see the notes after them."], "at_300_k_w_per_m_k": 0.172, "along_x_y_and_z_at_300_k_w_per_m_k": [0.172, 0.184, 0.161], "by_temperature_w_per_m_k": {"100 K": 0.159, "150 K": 0.167, "200 K": 0.17, "250 K": 0.171, "300 K": 0.172, "400 K": 0.173, "500 K": 0.173, "600 K": 0.174}, "notes_on_the_results": {"cautions": ["In this cell, some interpolated modes away from Γ are imaginary, and are left out."]}}, "dielectric_response": {"method": "Perturbation theory in r²SCAN+rVV10 by our DFT code, on one shifted k-point, with the ions' part from the harmonic modes at Γ. One soft mode can dominate that part in a cell.", "known_error": "These weren't checked against measurements, and defect levels in a quenched cell's gap can inflate them. In 99 chalcogenide cells the electronic constant was a median 6% above that of a method in VASP, and the static one 9%. In this cell, the program warned that the k-points may be too few for this response.", "electronic_dielectric_constant": 16.9, "static_dielectric_constant": 46.9, "mean_born_charges_e": {"Sb": 3.62, "Se": -2.65, "Te": -1.72}}, "notes_on_the_results": {"remarks": ["1 of the 6 melts showed Bragg peaks at first, and ended amorphous only when cooled again, faster.", "1 of the 6 melts ended with crystallites or stacked layers, and is left out."]}, "run_times": ["r²SCAN+rVV10 relaxation, perturbation theory with a field and Allen–Feldman sums in our DFT code (100 atoms): 3,592 s on 16 vCPUs (AMD EPYC)."]}